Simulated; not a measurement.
{"series": "Guests making the same hops into vacancies of amorphous Cu₅₀Zr₅₀, in which only the guest changes", "guest": "Nb", "host": "amorphous Cu₅₀Zr₅₀", "what": "One Nb atom on a site of Cu or Zr, hopping into a vacancy of that site's element beside it. A real glass needn't diffuse by vacancies, which can close up, above all when it's warm.", "method": "Plane-wave PAW DFT in our DFT code, in neutral cells at the host's own lattice, with a Gaussian smearing of 0.1 eV and no vibrational terms. r²SCAN relaxed the atoms to about 0.025 eV/Å, and ran climbing-image elastic bands to 0.06, at the one k-point (¼, ¼, ¼) and without the program's default test that a top has only one unstable direction. Its energies are single points with a search for lower electronic states, on a shifted 2×2×2 mesh, with a smooth cutoff centred on 510 eV, and are extrapolated to no smearing. PBEsol and RPBE have the same structures, scaled to the host's volume in that functional, with no relaxation or search of their own, so a very low barrier can come out negative. They start from r²SCAN's state, or for a foreign guest from V to Ni afresh, with a moment on it.", "search": "The learned potential PET-MAD-S 1.6 tried 96 random vacancies, each with up to three of its nearest like atoms. 54 stayed open at both ends of a hop with a barrier, and each took its easiest such hop. r²SCAN ran 12 of them for the host's own atom, and these are among those that it confirmed. So they aren't a fair sample of all its sites, and probably favour that atom over a guest. A guest starts from that atom's band. The potential also relaxed three bowed paths for it, and r²SCAN ran the lowest that went another way, if that was about as low. Other neighbours' hops, and the vacancy's way back round the guest, weren't tried.", "definitions": "The substitution energy is that of exchanging a host atom for the guest, with both elements as reservoirs. It and the binding count from any lower state to which the host relaxed once its atom was put back (host_settled_by_eV). A vacancy's formation energy is against its own element too. The binding is positive where the guest makes the vacancy cheaper to form. The barrier is the path's top over its start. The activation over the host's own atom is the guest's barrier, less that atom's on the same hop and less the binding. An element's reference is its crystal, relaxed in each functional: body-centred cubic Nb; face-centred cubic Cu; hexagonal close-packed Zr. A rate is (kT/h) exp(−barrier/kT), with that prefactor assumed, for a guest that is already at the start. It ignores the hop back, and so is no rate of diffusion. Neighbours lie within 0.45 Å of the sum of the two covalent radii. Charges and volumes are Bader's, and are null where the program warned of unstable basins at or beside the guest, and for Be, whose charges proved erratic. Moments are Hirshfeld's, and in a host that is otherwise no magnet a small one on the cell alone may be an artefact. atoms_near lists those within 3.6 Å of the guest, by their x, y and z from it in Å. band is at the one k-point, and gives each image's distance of the guest from its start in Å, and its energy in eV. Of the other bands, an unfinished one was usually stopped as too high, so its top is no saddle, and one to no well ends under 0.05 eV below its top. band's_warnings are the program's own codes. estimated_change_at_a_relaxed_volume_eV comes from the pressures and the bulk modulus, and isn't included in any value.", "lab_check": "This missed its check. In 14 cases in glasses of metals alone, changes between guests in the main method's mean activation over the host's own atom were set against those in measured activation energies of diffusion (Hahn et al., 1987; Dörner and Mehrer, 1991; Sharma et al., 1994; Faupel et al., 2003). They were off by a mean of 0.28 eV, or 99% of their measured size, and 3 of the 6 over 0.3 eV had the right sign. No barrier, binding, substitution energy or vacancy's energy was checked by itself.", "known_errors": "Sites differ, and one guest's barriers in one host scatter by a median 60% of their mean. A missed path leaves a barrier too high. Twice as many bowed paths from another seed moved 48 barriers by a mean of 0.000 eV (0.0% of their mean size). Going from the one k-point to the mesh moved 1309 barriers of voids and vacancies by a mean of 0.05 eV (5% of their mean size), and a 3×3×3 mesh then moved 16 voids' barriers by a mean of 0.02 eV (1% of their mean size). VASP's r²SCAN, on the same structures, differed from 23 barriers by a mean of 0.005 eV (0.5% of their mean size). The test of a top's order left 13 voids' barriers unchanged, 12 of them in metallic glasses. Three more, in trial cells of nitrides, gave no comparison, as the repeat found a lower start. No larger cell was tried.", "the_host": {"cells": "3 periodic cells with no surface, chosen from four or five for a low energy and no strong Bragg peak, though so small a cell can be partly ordered or demixed. Learned potentials quenched them from the melt (NEP89, under 1 GPa, at about 1 and 6 K/ps). The learned PET-MAD-S 1.6 annealed each briefly and kept whichever of 530 or more local disturbances, swaps of unlike atoms among them, lowered it, and r²SCAN relaxed it to about zero stress. Such a glass can still settle further, and a deposited film can be more porous, less pure or crystalline.", "atoms_in_a_cell": {"Cu": 50, "Zr": 50}, "in_r²SCAN_without_spin": {"density_g_cm3": 7.39, "one_cell's_rough_bulk_modulus_GPa": 120, "states_at_the_Fermi_level_per_eV_and_atom": 0.82}}, "over_the_hops": {"on_Cu_sites": {"substitution_energy_eV": {"count": 3, "mean": {"r²SCAN": 1.16, "PBEsol": 1.12, "RPBE": 1.02}, "r²SCAN's_range": [0.71, 1.45], "r²SCAN's_standard_error": 0.23, "methods'_agreement_beyond_0.05_eV": {"on_each_member's_sign": {"agree": 3, "disagree": 0}, "on_each_pair's_order": {"agree": 3, "disagree": 0}}}, "binding_to_the_vacancy_eV": null, "barrier_eV": null, "activation_over_the_host's_own_atom_eV": null}, "on_Zr_sites": {"substitution_energy_eV": {"count": 1, "mean": {"r²SCAN": 0.62, "PBEsol": 0.64, "RPBE": 0.63}, "methods'_agreement_beyond_0.05_eV": {"on_each_member's_sign": {"agree": 1, "disagree": 0}}}, "binding_to_the_vacancy_eV": {"count": 1, "mean": {"r²SCAN": -0.26, "PBEsol": -0.36, "RPBE": -0.32}, "methods'_agreement_beyond_0.05_eV": {"on_each_member's_sign": {"agree": 1, "disagree": 0}}}, "barrier_eV": {"count": 1, "mean": {"r²SCAN": 0.59, "PBEsol": 0.47, "RPBE": 0.51}, "methods'_agreement_beyond_0.05_eV": {"on_each_member's_sign": {"agree": 1, "disagree": 0}}}, "activation_over_the_host's_own_atom_eV": {"count": 1, "mean": {"r²SCAN": 0.59, "PBEsol": 0.58, "RPBE": 0.54}, "methods'_agreement_beyond_0.05_eV": {"on_each_member's_sign": {"agree": 1, "disagree": 0}}}}}, "hops": [{"hop": 1, "cell": 1, "between_sites_of": "Cu", "no_barrier": "The guest hardly rests at its start, as its path rises by under 0.05 eV, on the band or in the single points.", "no_binding": "The pair falls from its start with hardly any barrier, so that is no resting place.", "substitution_energy_eV": {"r²SCAN": 1.31, "PBEsol": 1.25, "RPBE": 1.17}, "barrier_of_the_host's_own_atom_eV": {"r²SCAN": 0.57, "PBEsol": 0.59, "RPBE": 0.5}, "vacancy's_formation_energy_with_no_guest_eV": {"r²SCAN": 0.63, "PBEsol": 0.57, "RPBE": 0.49}, "in_r²SCAN": {"with_no_vacancy": {"distance_from_the_site_Å": 0.2, "neighbours": {"Cu": {"count": 5, "shortest_Å": 2.51, "mean_Å": 2.83}, "Zr": {"count": 6, "shortest_Å": 2.75, "mean_Å": 2.84}}, "charge_e": null, "moment_μB": 0.0}, "at_the_start": {"neighbours": {"Cu": {"count": 5, "shortest_Å": 2.77, "mean_Å": 2.99}, "Zr": {"count": 6, "shortest_Å": 2.76, "mean_Å": 2.87}}, "charge_e": null, "moment_μB": 0.0, "cell's_moment_μB": 0.8, "atoms_near": "Zr -2.10 1.18 -1.34; Cu -2.09 0.86 1.60; Zr 2.30 -1.56 0.08; Zr -2.04 -1.83 0.64; Cu 0.20 1.00 -2.63; Zr 1.82 2.08 -0.67; Zr 0.33 -1.05 2.66; Cu -0.57 -2.43 -1.61; Cu 2.43 0.77 1.73; Zr 0.16 2.14 2.30; Cu -1.09 3.11 0.19"}}}, {"hop": 2, "cell": 1, "between_sites_of": "Zr", "barrier_eV": {"r²SCAN": 0.59, "PBEsol": 0.47, "RPBE": 0.51}, "end_over_start_eV": {"r²SCAN": 0.01, "PBEsol": -0.06, "RPBE": -0.05}, "substitution_energy_eV": {"r²SCAN": 0.62, "PBEsol": 0.64, "RPBE": 0.63}, "binding_to_the_vacancy_eV": {"r²SCAN": -0.26, "PBEsol": -0.36, "RPBE": -0.32}, "activation_over_the_host's_own_atom_eV": {"r²SCAN": 0.59, "PBEsol": 0.58, "RPBE": 0.54}, "barrier_of_the_host's_own_atom_eV": {"r²SCAN": 0.26, "PBEsol": 0.25, "RPBE": 0.29}, "vacancy's_formation_energy_with_no_guest_eV": {"r²SCAN": 2.32, "PBEsol": 2.31, "RPBE": 2.01}, "log10_of_the_hop's_rate_per_s": {"100 °C": {"r²SCAN": 5.0, "PBEsol": 6.6, "RPBE": 6.0, "spread": 1.6}, "400 °C": {"r²SCAN": 8.8, "PBEsol": 9.7, "RPBE": 9.3, "spread": 0.9}}, "in_r²SCAN": {"with_no_vacancy": {"distance_from_the_site_Å": 0.1, "neighbours": {"Cu": {"count": 7, "shortest_Å": 2.74, "mean_Å": 2.89}, "Zr": {"count": 8, "shortest_Å": 2.88, "mean_Å": 3.22}}, "charge_e": 0.12, "volume_Å³": 20.0, "moment_μB": 0.5, "cell's_moment_μB": 0.8, "moment's_size_in_each_method_μB": {"r²SCAN": 0.5, "PBEsol": 0.0, "RPBE": 0.0}}, "at_the_start": {"neighbours": {"Cu": {"count": 7, "shortest_Å": 2.68, "mean_Å": 2.9}, "Zr": {"count": 6, "shortest_Å": 3.03, "mean_Å": 3.15}}, "charge_e": 0.3, "volume_Å³": 20.9, "moment_μB": 0.8, "cell's_moment_μB": 1.7, "moment's_size_in_each_method_μB": {"r²SCAN": 0.8, "PBEsol": 0.0, "RPBE": 0.2}, "atoms_near": "Cu 0.00 1.62 -2.13; Cu -1.00 1.88 1.73; Cu -1.57 -2.22 0.54; Cu 1.72 1.57 1.58; Cu 0.57 -2.24 1.75; Zr 2.64 -1.35 0.58; Zr -2.99 0.32 0.65; Zr 0.31 -2.72 -1.44; Zr 1.91 -0.30 -2.45; Cu -2.03 2.26 -0.87; Cu 2.35 2.01 -0.96; Zr -1.23 -0.54 3.01; Zr 0.24 3.30 -0.01"}, "at_the_top": {"neighbours": {"Cu": {"count": 5, "shortest_Å": 2.61, "mean_Å": 2.78}, "Zr": {"count": 4, "shortest_Å": 2.84, "mean_Å": 3.16}}, "charge_e": 0.48, "volume_Å³": 21.6, "moment_μB": 0.0}, "moving_most_across_the_top": "the guest", "at_the_end": {"neighbours": {"Cu": {"count": 7, "shortest_Å": 2.59, "mean_Å": 2.8}, "Zr": {"count": 6, "shortest_Å": 3.0, "mean_Å": 3.24}}, "charge_e": null, "moment_μB": 0.0}, "jump_Å": 2.79, "neighbours_left_behind": 8, "other_atoms_that_moved_over_1_Å": [], "band": [[0.0, 0.0], [0.1, 0.02], [0.5, 0.14], [0.9, 0.35], [1.4, 0.47], [1.7, 0.51], [2.1, 0.44], [2.4, 0.29], [2.6, 0.13], [2.8, 0.06], [2.8, 0.04]], "other_bands'_tops_eV": ["0.51"], "moved_with_spin": false, "rise_in_the_cell's_pressure_from_start_to_top_GPa": -0.14, "estimated_change_at_a_relaxed_volume_eV": {"barrier": -0.01}}}, {"hop": 3, "cell": 2, "between_sites_of": "Cu", "no_barrier": "Beside this guest, a host atom (Zr) moved into the vacancy, so the guest doesn't make this hop.", "no_binding": "The vacancy didn't stay open beside this guest.", "substitution_energy_eV": {"r²SCAN": 0.71, "PBEsol": 0.68, "RPBE": 0.57}, "barrier_of_the_host's_own_atom_eV": {"PBEsol": 1.83}, "vacancy's_formation_energy_with_no_guest_eV": {"PBEsol": 1.41, "RPBE": 1.33}, "in_r²SCAN": {"with_no_vacancy": {"distance_from_the_site_Å": 0.2, "neighbours": {"Cu": {"count": 2, "shortest_Å": 2.79, "mean_Å": 2.91}, "Zr": {"count": 9, "shortest_Å": 2.75, "mean_Å": 2.92}}, "charge_e": -1.26, "volume_Å³": 24.8, "moment_μB": 0.0, "cell's_moment_μB": 1.6}, "at_the_start": {"neighbours": {"Cu": {"count": 1, "shortest_Å": 2.81, "mean_Å": 2.81}, "Zr": {"count": 9, "shortest_Å": 2.68, "mean_Å": 2.88}}, "charge_e": null, "moment_μB": 0.0, "cell's_moment_μB": 1.3, "atoms_near": "Zr 2.08 1.56 -0.64; Zr 0.99 0.49 2.57; Cu -2.32 1.40 -0.73; Zr -0.51 -2.33 1.49; Zr -2.04 -1.47 -1.29; Zr 2.49 -1.28 0.75; Zr -0.47 2.75 0.82; Zr 1.06 -1.49 -2.37; Zr -2.46 0.22 1.70; Zr -0.56 0.95 -2.79"}}}, {"hop": 4, "cell": 3, "between_sites_of": "Cu", "no_barrier": "From both sites the guest relaxed to within 1 Å of one place, so it makes no hop between them.", "no_binding": "The guest's places with and without the vacancy are 1.5 Å apart, so the difference between two sites might count as binding.", "doubts": ["At the start, the guest lies over 1 Å from its place in the hop of the host's own atom."], "substitution_energy_eV": {"r²SCAN": 1.45, "PBEsol": 1.42, "RPBE": 1.3}, "barrier_of_the_host's_own_atom_eV": {"r²SCAN": 0.12, "PBEsol": 0.07, "RPBE": 0.08}, "in_r²SCAN": {"with_no_vacancy": {"distance_from_the_site_Å": 0.1, "neighbours": {"Cu": {"count": 4, "shortest_Å": 2.55, "mean_Å": 2.77}, "Zr": {"count": 7, "shortest_Å": 2.6, "mean_Å": 2.91}}, "charge_e": -0.67, "volume_Å³": 21.0, "moment_μB": 0.0, "cell's_moment_μB": 0.9}, "at_the_start": {"neighbours": {"Cu": {"count": 4, "shortest_Å": 2.89, "mean_Å": 3.06}, "Zr": {"count": 8, "shortest_Å": 2.78, "mean_Å": 3.05}}, "charge_e": -0.64, "volume_Å³": 23.5, "moment_μB": 0.0, "cell's_moment_μB": 0.0}}}], "run_times": ["r²SCAN relaxations and elastic bands in our DFT code, for a hop into a vacancy, 6 runs (99 atoms): 18 to 57 s each on one H100.", "searches for lower electronic states, and single points in r²SCAN, PBEsol and RPBE, in our DFT code, 6 runs (99 to 100 atoms): 63 to 304 s each on one H200.", "a search for paths on the learned potential PET-MAD-S 1.6, 4 runs (99 atoms): 76 to 661 s each on 4 vCPUs (AMD EPYC).", "searches for lower electronic states, and single points in r²SCAN, PBEsol and RPBE, in our DFT code, 9 runs (99 to 100 atoms): 48 to 230 s each on one H100.", "r²SCAN relaxations in our DFT code, of a guest on the host's site, 4 runs (100 atoms): 204 to 266 s each on 8 vCPUs (AMD EPYC 9755).", "r²SCAN relaxations and elastic bands in our DFT code, for a hop into a vacancy, 2 runs (99 atoms): 30 to 34 s each on one H200.", "r²SCAN relaxation of an element's crystal in our DFT code, 3 runs (1 to 2 atoms): 9 to 12 s each on 8 vCPUs (AMD EPYC).", "PBEsol relaxation of an element's crystal in our DFT code, 3 runs (1 to 2 atoms): 7 to 8 s each on 8 vCPUs (AMD EPYC).", "RPBE relaxation of an element's crystal in our DFT code, 3 runs (1 to 2 atoms): 6 to 9 s each on 8 vCPUs (AMD EPYC)."]}